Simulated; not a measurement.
{"formula": "Y7InSe5", "space_group": "Cmcm", "property": "orbital make-up of the electronic states", "method": {"name": "r²SCAN+rVV10, with Löwdin's projections of the states", "program": "our DFT code", "known_error": "In our tests on 61 crystals, our DFT code and VASP agreed within 0.05 eV on a centre and 1 point on a share nine times in ten, but another choice of orbitals often changes a share by 10 to 60% of itself, and typically moves a centre by 0.1 eV, or by 0.3 for an early metal's d and 0.7 for a metal's p."}, "notes": ["Our DFT code projects the states on free atoms' orbitals, made orthogonal by Löwdin's method, and our own script averages over energy, so counts and shares are approximate.", "A shell's centre is the mean energy of the middle 80% of its filled states, over all its element's atoms, and its marks are the means around their 10% and 90% points. Its count includes its share of the bonds, so a formally empty shell has one too.", "Energies are from the Fermi level, and states are counted down to −17 eV. A shell may have gaps between its marks, so its centre is a mean and needn't be a level. Weight in a distant band can pull a mark far out, and the centre too.", "Densities of states are of both spins, and are converged to about 5%, except beside narrow peaks and in dips. Those at the Fermi level are averaged over about 0.1 eV, so beside a steep edge they take in its tail.", "The rest of the states lies in shells that aren't named, such as most elements' outer s, or in no orbital, as between the atoms. Most metals' empty p shells aren't projected on, so their neighbours' counts and shares take in part of that weight.", "The d shell of Y is wide enough to take in part of the neighbours' states, so its weight in the filled states and at the Fermi level can be too high.", "These states are calculated without spin–orbit coupling, which would split In 5p and Se 4p."], "structure": {"cell": {"a": 4.037, "b": 13.481, "c": 24.135}, "sites": [["Y", "4c", 0, 0.4805, 0.25], ["Y", "8f", 0, 0.0979, 0.6166], ["Y", "8f", 0, 0.1804, 0.1764], ["Y", "8f", 0, 0.3609, 0.5358], ["In", "4c", 0, 0.8059, 0.25], ["Se", "4a", 0, 0, 0], ["Se", "8f", 0, 0.2746, 0.0714], ["Se", "8f", 0, 0.4542, 0.6394]], "relaxed_in": "r²SCAN+rVV10", "starting_structure": "a calculated one from the Alexandria database"}, "values": {"filled_shells": {"Y 4d": {"electrons_per_atom": 2.1, "centre_eV": -2.97, "lower_mark_eV": null, "upper_mark_eV": -0.2}, "In 5s": {"electrons_per_atom": 1.2, "centre_eV": -5.68, "lower_mark_eV": -6.6, "upper_mark_eV": -4.5}, "In 5p": {"electrons_per_atom": 2.6, "centre_eV": -1.66, "lower_mark_eV": -3.1, "upper_mark_eV": -0.9}, "Se 4p": {"electrons_per_atom": 4.6, "centre_eV": -5.11, "lower_mark_eV": -6.2, "upper_mark_eV": -4.2}}, "states_at_the_fermi_level_per_eV_per_atom": 0.57, "mean_states_per_eV_per_atom_in_ranges_from_the_fermi_level": {"−1.5 to 0 eV": 0.42, "−0.3 to 0 eV": 0.58, "0 to 0.3 eV": 0.66, "0 to 1.5 eV": 0.63}, "shares_at_the_fermi_level_percent": {"Y 4d": 84, "Se 4p": 5, "In 5p": 3, "the rest": 8}, "states_at_the_fermi_level_per_eV_per_atom_of_its_element": {"Y 4d": 0.88, "In 5s": 0.019, "In 5p": 0.2, "Se 4p": 0.067}}, "ground_state": {"method": "r²SCAN+rVV10", "program": "our DFT code", "energy_above_hull_meV_per_atom": 0, "magnetic_order": "none"}, "notes_on_the_results": {"notes": ["Part of Y 4d lies far down, among the s bands, which pull its lower mark down to −9.2 eV, so that isn't given as a value.", "Within 1.5 eV of the Fermi level the density of states, per eV and atom and averaged over about 0.1 eV, is highest (0.92) at +1.30 eV. Within 1.5 eV of the Fermi level it is lowest (0.26) at −1.10 eV."]}, "run_times": {"this_property": ["Our DFT code, r²SCAN+rVV10 single point with density of states (26 atoms, 243 k-points, 867-point k-mesh for the density of states): 6.0 min on 16 vCPUs (Intel Xeon)."]}}